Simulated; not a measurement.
{"formula": "V3Mn4Al", "space_group": "Pmmm", "property": "magnetic ground state among collinear orders", "method": {"name": "r²SCAN", "program": "dft", "known_error": "On metals of V to Ni other than oxides and halides in our tests, it told rightly whether a magnet has a net moment or is an antiferromagnet in 82 of 96, made strong magnets' net moments 14% too large on average, and gave moments to 13 of 22 that have no magnetic order. Its competing phases and elements may have used any of our builds. Put on one zero, their energies agreed within 0.13 meV per atom in nine of ten, but about one magnetic run in fifty ended in another state."}, "notes": ["The moments are spins alone, and a site's is that within a sphere whose radius is about 0.4 of its atom's shortest bond.", "A label such as V1 counts that element's sites, in the structure's order.", "The polarisation is averaged over about 0.1 eV.", "Moments that are too large can reverse the polarisation's sign, as they do in iron.", "In our tests r²SCAN made most magnetic metals' net moments too large, a few by over half. A weak moment can be several times too large, and even a large one may not be real.", "r²SCAN's large moments on V made several metals' volumes over 5% too large in our tests."], "caution": "Some of these results are doubtful; see the notes after them.", "structure": {"cell": {"a": 3.02, "b": 4.239, "c": 8.474}, "sites": [["V", "1a", 0, 0, 0], ["V", "2r", 0, 0.5, 0.2563], ["Mn", "1f", 0.5, 0.5, 0], ["Mn", "1h", 0.5, 0.5, 0.5], ["Mn", "2s", 0.5, 0, 0.2456], ["Al", "1c", 0, 0, 0.5]], "relaxed_in": "r²SCAN", "starting_structure": "a calculated one from the Alexandria database"}, "values": {"magnetic_order": "ferrimagnetic", "kind_of_order_is_decided_in_this_method": true, "net_moment_μB_per_formula_unit": 4.1, "magnetisation_T": 0.44, "site_moments_μB": {"V1": -2.04, "V2": -2.07, "Mn1": 3.0, "Mn2": 2.93, "Mn3": 2.95, "Al": -0.11}, "spin_polarisation_at_fermi_level_percent": 58, "list_of_orders": [{"order": "the ground state's order (spins opposed in all of the Mn2–V2 pairs at 2.56 Å, all of the Mn3–V1 pairs at 2.57 Å, all of the Mn1–V1 pairs at 2.60 Å, none of the Mn1–Mn3 pairs at 2.97 Å, none of the Mn2–Mn3 pairs at 3.02 Å and none of the Mn3–Mn3 pairs at 4.16 Å)", "energy_meV_per_magnetic_atom": 0}, {"order": "spins opposed in half of the Mn2–V2 pairs at 2.56 Å, half of the Mn3–V1 pairs at 2.57 Å, all of the Mn1–V1 pairs at 2.60 Å, half of the Mn1–Mn3 pairs at 2.97 Å, half of the Mn2–Mn3 pairs at 3.02 Å and all of the Mn3–Mn3 pairs at 4.16 Å (1.6 μB on V)", "energy_meV_per_magnetic_atom": 248}, {"order": "spins opposed in all of the Mn2–V2 pairs at 2.56 Å, all of the Mn3–V1 pairs at 2.57 Å, half of the Mn1–V1 pairs at 2.60 Å, half of the Mn1–Mn3 pairs at 2.97 Å, half of the Mn2–Mn3 pairs at 3.02 Å and none of the Mn3–Mn3 pairs at 4.16 Å (1.5 μB on V)", "energy_meV_per_magnetic_atom": 255}]}, "ground_state": {"method": "r²SCAN", "program": "dft", "energy_above_hull_meV_per_atom": 8}, "notes_on_the_results": {"notes": ["By their coarse meshes of k-points, the list's energies can be several meV off.", "Spins are opposed in all of the Mn2–V2 pairs at 2.56 Å and in all of the Mn3–V1 pairs at 2.57 Å.", "This is the lowest state found from 51 collinear starts. The list's distances and energies, per V or Mn atom, are from rougher runs with fewer k-points, on the structure relaxed from parallel spins. Some spins of a parallel start turned over by themselves, so there is no relaxed parallel state to compare with. The list leaves out further states, from +323 up."]}}